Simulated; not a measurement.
{"title": "HCl breaking the Si–Si back bond of (*Si)₂SiCl₂, on Si(111), with one Cl on each top Si atom (after 1 HCl)", "sort": "cleavage of a back bond", "process": "chemical etching, by neutral molecules or atoms in a vacuum, with no ions, light or solvent", "equation": "(*Si)₂SiCl₂ + HCl(g) → (*Si)SiCl₃ + *SiH", "notation": "A star marks an atom that is bound to the rest of the solid, a dot a dangling bond, and (g) one molecule or atom in the gas.", "surface": "Si(111), with one Cl on each top Si atom. The surface had already been through (*Si)₃SiCl + HCl(g) → (*Si)₂SiCl₂ + *SiH. Each earlier step gave the lowest such product that a search found, whatever its barrier.", "molecules": ["HCl, hydrogen chloride"], "series": [{"series": "A molecule breaks one of a surface atom's bonds (the etchant: HCl; the proton's relay: none; the atom's end groups: Cl₂; the atom's bonds to the solid: 2; the earlier steps: 1 × HCl; the kind of bond: one to the solid)", "what_changes": "the surface and its site, and where an atom has unlike bonds the one that breaks", "here": "Si(111), with one Cl on each top Si atom; site 1; (*Si)₂SiCl₂; bond to *Si (a back bond)"}, {"series": "A molecule breaks one of a surface atom's bonds (the etchant: HCl; the proton's relay: none; the surface: Si(111), with one Cl on each top Si atom; the site: 1; the atom's end groups at first: Cl; the kind of bond: one to the solid; the earlier steps' gas: HCl)", "what_changes": "the number of earlier steps on that atom", "here": "1, (*Si)₂SiCl₂, bond to *Si (a back bond)"}, {"series": "A molecule breaks one of a surface atom's bonds (the etchant: HX; the proton's relay: none; the surface: Si(111), with one X on each top Si atom; the site: 1; the bond: to *Si (a back bond); the atom's end groups: X₂; the atom's bonds to the solid: 2; the earlier steps: 1 × HX)", "what_changes": "the halogen X", "here": "Cl"}], "method": {"slab": "The slab was cut from the bulk crystal, with 3 bilayers and an H-capped back. The lowest bilayer and its H are held. For this record DFT relaxed all but the 27 held atoms of the slab's 74 (Si₅₄H₁₀Cl₁₀), in a periodic cell of 11.53 by 11.53 Å at 120° (1.15 nm²) that is 27.5 Å high.", "dft": "Plane-wave PAW DFT, with a cutoff of 510 eV (around which the plane waves fade out), a 2×2 mesh of k-points shifted from Γ by 0.5 and 0.5 of a step, Gaussian smearing of 0.01 eV and a dipole correction. Each gas is one molecule in a box, at the same cutoff. Structures were converged on r²SCAN+rVV10's own forces, to 0.03 eV/Å unless a doubt says otherwise, by our optimiser, in which a learned potential only chooses the next point. Each energy is then a single point with a search for lower electronic states, magnetic ones included. The values in HSE06-D3(BJ), rev-vdW-DF2, RPBE and ωB97M-V are such single points on r²SCAN+rVV10's structures, and not those methods' own minima or saddles. RPBE has no dispersion term, so can put a state that dispersion binds, as it does a large adsorbed molecule, far too high.", "search": "Paths were searched with the potential PET-MAD (PET-MAD-S 1.6, learned from r²SCAN without spin), with D3(BJ) added. From 2 choices of reacting atoms it relaxed 100 poses with the bonds half made, tried to climb from 6 of them to saddles, and drove the bonds from 10 other starts, and found 10 paths, repeats included. 3 of the lowest paths were then tried in DFT. The record gives one that runs downhill from the gas if there is one, and otherwise the lowest, preferring those without side reactions. Each saddle has a negative curvature in DFT, and was followed down on both sides. A lower path, or another reaction altogether, may exist. Any barrier between the gas and the path's start wasn't searched for in DFT. Beside those counts, a second search from 26 new starts, with another learned potential, offered DFT one further path. The lowest product was also sought by a second search, from new starts.", "clusters": "A value “on a cluster” is the slab's in ωB97M-V, plus the named method's less ωB97M-V's on H13Cl3Si6, which is cut from each structure around the reacting atoms, with H on its 12 cut bonds. A gas is its own cluster. Those runs are the DFT code's, all-electron and scalar-relativistic, with the functionals in x2c-TZVPPall with added diffuse functions, and with no counterpoise correction. CCSD(T) is on restricted Hartree–Fock orbitals, with a frozen core and frozen natural orbitals, in x2c-TZVPPall, and MP2 adds the step to x2c-QZVPPall with diffuse functions, without extrapolating. Whatever the cluster leaves out, such as most of a molecule's binding by dispersion, stays the hybrid's. As a test of the cut, the change from r²SCAN+rVV10 to ωB97M-V in the barrier differs by 0.05 eV between cluster and slab, or 2% of that value.", "zero_point_terms": "They are harmonic, from the vibrations of 10 atoms at and around the reacting bonds, with all the others held.", "warnings": "The optimiser's points go through the program's interface for dynamics, which can warn of a trajectory's energy whenever the search jumps to an unrelated structure. A real change of electronic state at a given structure shows against its single point, and is then listed as a doubt."}, "known_errors": ["Where 17 saddles from the same search were set against experiments, mostly for small molecules on silicon and metals, r²SCAN+rVV10's energy from the gas was off by 0.38 eV on average (70% of their mean size), and too low in 16. Against seven measured activation energies of eliminations from silanes, halodisilanes and germanes in the gas, r²SCAN+rVV10 with zero-point terms was off by 0.18 eV on average (8%), and missed our mark on the changes between like reactions (0.28 eV off, or about 100% of their mean size). On those molecules ωB97M-V (7%) and CCSD(T) (5%) met our marks. The highest step of one atom's removal didn't predict the measured activation energies of eight whole etches of Si and SiO₂, and missed our mark. Three of those, all by halogens or their atoms, had a stage for which no path to a stable product was found, and the other five were off by 0.8 eV on average (about 80%).", "In a random 44 steps with a whole barrier, a harder search from another seed moved that by a mean 0.04 eV (3%), and lowered no highest saddle by over 0.05 eV, but in two it found only a barrier 0.3 or 0.5 eV (5 or 48%) higher. Of eight with a partial or stray path, it lowered one by 1.05 eV (75% of those barriers' mean). Of 11 with no barrier, it gave a saddle in one. ", "Energies are electronic ones, extrapolated to no smearing, with no zero-point, thermal or entropy terms and no spin–orbit coupling. They hold for this slab and coverage, and the slab's size wasn't varied for this case.", "A surface that earlier steps prepared may not be in its lowest form. "], "doubts": ["Some of these results are doubtful; see the notes after them."], "reacting_bonds": {"mechanism_searched": "The reacting Si atom gains Cl, and the Si atom from which it parts gains H.", "site_and_mechanism": "directly", "bonds_to_form": ["Si46–Cl75", "Si43–H76"], "bonds_to_break": ["Cl75–H76", "Si46–Si43"]}, "outcome": "One saddle was found on the path.", "values": [{"quantity": "barrier", "definition": "The energy of the saddle less that of the path's start.", "eV": {"r²SCAN+rVV10": 2.73, "CCSD(T) on a cluster": 3.11, "HSE06-D3(BJ)": 2.87, "rev-vdW-DF2": 2.54, "RPBE": 3.07, "ωB97M-V": 3.02}, "agreement": "The slab's 4 methods with dispersion span 0.48 eV, or 18% of r²SCAN+rVV10's value.", "zero_point_term_to_add_eV": {"r²SCAN+rVV10": -0.08}}, {"quantity": "saddle's energy from the gas", "definition": "The energy of the saddle less that of the reactants apart. It's negative where the saddle lies below the gas's level.", "eV": {"r²SCAN+rVV10": 2.57, "CCSD(T) on a cluster": 2.95, "HSE06-D3(BJ)": 2.69, "rev-vdW-DF2": 2.39, "RPBE": 3.12, "ωB97M-V": 2.86}, "agreement": "The slab's 4 methods with dispersion agree on the sign, and span 0.47 eV, or 18% of r²SCAN+rVV10's value. RPBE, without dispersion, has the same sign as r²SCAN+rVV10.", "zero_point_term_to_add_eV": {"r²SCAN+rVV10": -0.05}}, {"quantity": "reverse barrier", "definition": "The energy of the saddle less that of the path's end.", "eV": {"r²SCAN+rVV10": 2.46, "CCSD(T) on a cluster": 2.85, "HSE06-D3(BJ)": 2.45, "rev-vdW-DF2": 2.24, "RPBE": 2.31, "ωB97M-V": 2.87}, "agreement": "The slab's 4 methods with dispersion span 0.63 eV, or 26% of r²SCAN+rVV10's value.", "zero_point_term_to_add_eV": {"r²SCAN+rVV10": -0.12}}, {"quantity": "largest rise", "definition": "Each method's own largest rise from one state to a later one, between the reactants and the products, among the states that it calculated. In r²SCAN+rVV10 it's from the path's start to the saddle.", "eV": {"r²SCAN+rVV10": 2.73, "CCSD(T) on a cluster": 3.11, "HSE06-D3(BJ)": 2.87, "rev-vdW-DF2": 2.54, "RPBE": 3.12, "ωB97M-V": 3.02}, "agreement": "The slab's 4 methods with dispersion span 0.48 eV, or 18% of r²SCAN+rVV10's value.", "zero_point_term_to_add_eV": {"r²SCAN+rVV10": -0.08}}, {"quantity": "adsorption energy", "definition": "The energy of the path's start less that of the reactants apart. It's negative where the gas binds, before it reacts. Only places near the reacting sites were searched.", "eV": {"r²SCAN+rVV10": -0.16, "CCSD(T) on a cluster": -0.15, "HSE06-D3(BJ)": -0.17, "rev-vdW-DF2": -0.15, "RPBE": 0.04, "ωB97M-V": -0.15}, "agreement": "The slab's 4 methods with dispersion agree on the sign, and span 0.02 eV, or 13% of r²SCAN+rVV10's value. RPBE, without dispersion, has the opposite sign to r²SCAN+rVV10.", "zero_point_term_to_add_eV": {"r²SCAN+rVV10": 0.02}}, {"quantity": "reaction energy", "definition": "The energy of the path's end less that of the reactants apart. It's negative where the step releases energy. The product is the minimum in which this path ends, and may not be the lowest.", "eV": {"r²SCAN+rVV10": 0.11, "CCSD(T) on a cluster": 0.1, "HSE06-D3(BJ)": 0.24, "rev-vdW-DF2": 0.15, "RPBE": 0.81, "ωB97M-V": -0.01}, "agreement": "The slab's 4 methods with dispersion lie on both sides of zero, and span 0.25 eV, or 227% of r²SCAN+rVV10's value. RPBE, without dispersion, has the same sign as r²SCAN+rVV10.", "zero_point_term_to_add_eV": {"r²SCAN+rVV10": 0.07}}], "rate_constants": {"about": "log₁₀ of rates in s⁻¹ over one saddle at one site, by harmonic transition-state theory. Each takes its method's energies, and r²SCAN+rVV10's quantum vibrations of the atoms that the zero-point terms cover, with those under 50 cm⁻¹ raised to that. The spread is that of the methods with dispersion. It isn't the whole error, since tunnelling, other paths, anharmonic motion and the other atoms' entropy are left out. None is given where a barrier is too low for the theory, or from a molecule that the method binds by under 3kT. They haven't been checked against measurements, and aren't rates of growth or etching.", "tables": [{"of": "From the gas over the saddle. It's for a free site and an ideal gas at 1 Torr, and holds while adsorbed molecules mostly desorb again. None is given where they would mostly fill the site.", "rates": [{"celsius": 25, "log10_per_second": {"r²SCAN+rVV10": -39.8, "CCSD(T) on a cluster": -46.2, "HSE06-D3(BJ)": -41.9, "rev-vdW-DF2": -36.7, "RPBE": -49.0, "ωB97M-V": -44.7}, "spread_in_decades": 9.5}, {"celsius": 250, "log10_per_second": {"r²SCAN+rVV10": -21.4, "CCSD(T) on a cluster": -25.1, "HSE06-D3(BJ)": -22.6, "rev-vdW-DF2": -19.7, "RPBE": -26.7, "ωB97M-V": -24.2}, "spread_in_decades": 5.4}, {"celsius": 600, "log10_per_second": {"r²SCAN+rVV10": -11.5, "CCSD(T) on a cluster": -13.7, "HSE06-D3(BJ)": -12.2, "rev-vdW-DF2": -10.5, "RPBE": -14.7, "ωB97M-V": -13.2}, "spread_in_decades": 3.2}]}, {"of": "From the path's start over the saddle. The molecule can desorb instead, so this doesn't rank gases by how readily they react.", "rates": [{"celsius": 25, "log10_per_second": {"r²SCAN+rVV10": -33.5, "CCSD(T) on a cluster": -39.8, "HSE06-D3(BJ)": -35.8, "rev-vdW-DF2": -30.3, "RPBE": null, "ωB97M-V": -38.4}, "spread_in_decades": 9.5}, {"celsius": 250, "log10_per_second": {"r²SCAN+rVV10": -14.3, "CCSD(T) on a cluster": null, "HSE06-D3(BJ)": -15.6, "rev-vdW-DF2": null, "RPBE": null, "ωB97M-V": null}}]}, {"of": "Backwards from the path's end over the saddle.", "rates": [{"celsius": 25, "log10_per_second": {"r²SCAN+rVV10": -26.8, "CCSD(T) on a cluster": -33.3, "HSE06-D3(BJ)": -26.7, "rev-vdW-DF2": -23.1, "RPBE": -24.2, "ωB97M-V": -33.8}, "spread_in_decades": 10.7}, {"celsius": 250, "log10_per_second": {"r²SCAN+rVV10": -9.6, "CCSD(T) on a cluster": -13.3, "HSE06-D3(BJ)": -9.5, "rev-vdW-DF2": -7.4, "RPBE": -8.1, "ωB97M-V": -13.5}, "spread_in_decades": 6.1}, {"celsius": 600, "log10_per_second": {"r²SCAN+rVV10": -0.3, "CCSD(T) on a cluster": -2.5, "HSE06-D3(BJ)": -0.3, "rev-vdW-DF2": 0.9, "RPBE": 0.6, "ωB97M-V": -2.7}, "spread_in_decades": 3.6}]}]}, "notes": ["A separate search over sites and conformers found no product of this equation alone that lies more than 0.05 eV below this path's.", "HSE06-D3(BJ)'s values are less sure, since the program warned of the saddle (dispersion reference change).", "D3's coefficients for Si switch near these structures, by a step of about 0.05 eV for each such atom, so HSE06-D3(BJ)'s values, and any that build on them, are less sure."], "states": {"about": "All of these are r²SCAN+rVV10's, unless a key names another method. An atom's number is its place in the cell, and a bonded neighbour is any atom within about 1.3 times the sum of the covalent radii, which at a saddle can be a mere contact. Energies count from the surface before the step, with any arriving gas far away. An imaginary wavenumber is from DFT's curvature along a direction that the optimiser's model gave, so its size is a lower limit. Stiff vibrations are the harmonic ones above 1300 cm⁻¹, of the atoms around the reacting bonds alone. Bader's charges are left out where their basins were doubtful, and on a slab with covalent bonds between like atoms, where their signs can mislead. Löwdin's are on another scale, and are too positive by the electrons that their orbitals miss, as their mean shows. A slab's gap and edges are those of the whole thin slab at its k-points, surface states and underside included, so they aren't the material's own. Those points omit Γ, so they can overstate even the slab's gap, and serve only to compare states. Where a molecule has no bound empty level, its LUMO is a state of its box. The dipole is the whole cell's, and is positive where its positive end is on top.", "in_order": [{"state": "the surface before the step", "is": "a minimum", "lengths_Å": {"Si46–Si43": 2.37}, "bonded_neighbours_Å": {"Si43": "Si47 2.34, Si52 2.35, Si46 2.37, Si28 2.40", "Si46": "Cl73 2.05, Cl64 2.06, Si45 2.37, Si43 2.37"}, "loewdin_charges_e": {"Si43": -0.05, "Si46": 0.65, "mean of all atoms": 0.05}, "gap_eV": {"r²SCAN+rVV10": 1.39, "HSE06-D3(BJ)": 1.82}, "band_edges_from_the_vacuum_eV": {"r²SCAN+rVV10": {"highest_filled": -6.05, "lowest_empty": -4.67}, "HSE06-D3(BJ)": {"highest_filled": -6.38, "lowest_empty": -4.56}}, "dipole_e_Å": -0.68}, {"state": "the arriving gas", "is": "a molecule of HCl", "lengths_Å": {"Cl75–H76": 1.28}, "stiff_vibrations_per_cm": [2972], "bonded_neighbours_Å": {"Cl75": "H76 1.28", "H76": "Cl75 1.28"}, "loewdin_charges_e": {"Cl75": -0.19, "H76": 0.28, "mean of all atoms": 0.05}, "homo_lumo_gap_eV": {"r²SCAN+rVV10": 7.77, "HSE06-D3(BJ)": 8.29}}, {"state": "the path's start", "is": "a minimum", "energy_eV": -0.16, "lengths_Å": {"Si46–Cl75": 5.07, "Si43–H76": 4.91, "Cl75–H76": 1.28, "Si46–Si43": 2.37}, "stiff_vibrations_per_cm": [2908], "bonded_neighbours_Å": {"Si43": "Si47 2.34, Si52 2.35, Si46 2.37, Si28 2.40", "Si46": "Cl64 2.06, Cl73 2.06, Si45 2.37, Si43 2.37", "Cl75": "H76 1.28", "H76": "Cl75 1.28"}, "loewdin_charges_e": {"Si43": -0.05, "Si46": 0.64, "Cl75": -0.2, "H76": 0.25, "mean of all atoms": 0.05}, "gap_eV": {"r²SCAN+rVV10": 1.39, "HSE06-D3(BJ)": 1.82}, "dipole_e_Å": -0.9}, {"state": "the saddle", "is": "a saddle", "energy_eV": 2.57, "lengths_Å": {"Si46–Cl75": 2.35, "Si43–H76": 1.94, "Cl75–H76": 1.43, "Si46–Si43": 3.09}, "angles_deg": {"H76–Cl75–Si46": 72, "Si43–Si46–Cl75": 73, "Cl75–H76–Si43": 153, "Si46–Si43–H76": 49}, "imaginary_wavenumber_per_cm": 572, "bonded_neighbours_Å": {"Si43": "Si52 2.34, Si47 2.39, Si28 2.42", "Si46": "Cl73 2.04, Cl64 2.06, Cl75 2.35, Si45 2.47", "Cl75": "H76 1.43, Si46 2.35", "H76": "Cl75 1.43"}, "loewdin_charges_e": {"Si43": -0.2, "Si46": 0.74, "Cl75": -0.01, "H76": 0.17, "mean of all atoms": 0.05}, "gap_eV": {"r²SCAN+rVV10": 1.27, "HSE06-D3(BJ)": 1.68}, "dipole_e_Å": -0.56}, {"state": "the path's end", "is": "a minimum", "energy_eV": 0.11, "lengths_Å": {"Si46–Cl75": 2.03, "Si43–H76": 1.48, "Cl75–H76": 2.74, "Si46–Si43": 4.01}, "stiff_vibrations_per_cm": [2237], "bonded_neighbours_Å": {"Si43": "H76 1.48, Si52 2.33, Si28 2.33, Si47 2.35", "Si46": "Cl73 2.03, Cl75 2.03, Cl64 2.04, Si45 2.49", "Cl75": "Si46 2.03", "H76": "Si43 1.48"}, "loewdin_charges_e": {"Si43": 0.11, "Si46": 0.87, "Cl75": -0.17, "H76": -0.08, "mean of all atoms": 0.05}, "gap_eV": {"r²SCAN+rVV10": 1.39, "HSE06-D3(BJ)": 1.83}, "dipole_e_Å": -0.66}]}, "structures": {"about": "Positions in Å of the reacting groups and the atoms that hold them, with the vacuum along +z. The minima and saddles are r²SCAN+rVV10's. The slab is periodic in its plane, so two bonded atoms may be printed a cell apart.", "the path's start": "Si28 1.95 5.52 11.50; Si43 1.84 5.50 13.89; Si45 3.76 2.16 13.89; Si46 3.28 4.11 15.16; Si47 1.87 7.74 14.58; Si52 -0.16 4.45 14.55; Cl64 2.19 3.49 16.79; Cl73 4.76 4.93 16.34; Cl75 3.72 6.51 19.59; H76 3.68 6.03 18.41", "the saddle": "Si28 1.98 5.55 11.55; Si43 2.00 5.48 13.97; Si45 3.68 2.09 14.07; Si46 3.49 3.65 15.98; Si47 1.81 7.80 14.48; Si52 0.01 4.38 14.50; Cl64 2.99 2.50 17.61; Cl73 5.41 4.15 16.45; Cl75 2.77 5.54 17.16; H76 2.67 5.83 15.76", "the path's end": "Si28 1.88 5.58 11.35; Si43 1.89 5.54 13.68; Si45 3.79 2.13 14.22; Si46 3.92 3.37 16.38; Si47 1.92 7.74 14.49; Si52 0.07 4.33 14.49; Cl64 3.23 2.37 18.01; Cl73 5.86 3.75 16.85; Cl75 3.14 5.24 16.56; H76 3.14 4.79 13.87"}, "notes_on_the_results": {"doubts": ["The layer is crowded, with a Cl of the reacting atom 3.01 Å from another atom's, and the energies include that strain or its relief."]}, "run_times": ["search for the lowest product with the learned potential PET-MAD and D3(BJ), 2 runs (74 to 76 atoms): 134 to 148 s each on 16 vCPUs (AMD EPYC).", "r²SCAN+rVV10 relaxation, with the learned potential PET-MAD choosing the steps, 7 runs (72 to 76 atoms): 34 to 102 s each on 16 vCPUs (AMD EPYC, Intel Xeon).", "r²SCAN+rVV10 single point, with a search for lower electronic states, 10 runs (72 to 76 atoms): 51 to 174 s each on 16 vCPUs (AMD EPYC, Intel Xeon).", "r²SCAN+rVV10 relaxation of a molecule in the DFT code, with the learned potential PET-MAD choosing the steps (2 atoms): 11 s on 8 vCPUs (AMD EPYC).", "r²SCAN+rVV10 single point of a molecule in the DFT code, with a search for lower electronic states (2 atoms): 14 s on 8 vCPUs (AMD EPYC).", "relaxations with the learned potential PET-MAD and D3(BJ) (74 atoms): 210 s on 8 vCPUs (AMD EPYC).", "search for the step's paths with the learned potential PET-MAD and D3(BJ) (76 atoms): 1,871 s on 16 vCPUs (AMD EPYC).", "starts for a second search with the learned potential PET-MAD and D3(BJ) (76 atoms): 283 s on 8 vCPUs (AMD EPYC).", "searches for saddles and their ends with a learned potential, and not DFT (76 atoms): 112 s on one shared H100.", "single points on a second search's paths with the learned potential PET-MAD and D3(BJ) (76 atoms): 29 s on 4 vCPUs (AMD EPYC).", "r²SCAN+rVV10 search for saddles and their ends in the DFT code, with the learned potential PET-MAD choosing the steps (76 atoms): 587 s on 16 vCPUs (AMD EPYC).", "first guesses at the step's saddles with the learned potential PET-MAD and D3(BJ) (76 atoms): 140 s on 16 vCPUs (Intel Xeon).", "relaxations with a learned potential, and not DFT (76 atoms): 19 s on one shared H100.", "checks of the proposed structures with the learned potential PET-MAD and D3(BJ) (76 atoms): 16 s on 8 vCPUs (AMD EPYC).", "rev-vdW-DF2 single point of a molecule in the DFT code, with a search for lower electronic states (2 atoms): 8 s on 8 vCPUs (AMD EPYC).", "RPBE single point of a molecule in the DFT code, with a search for lower electronic states (2 atoms): 5 s on 8 vCPUs (AMD EPYC).", "HSE06-D3(BJ) single point of a molecule in the DFT code, with a search for lower electronic states (2 atoms): 11 s on 8 vCPUs (AMD EPYC).", "ωB97M-V single point of a molecule in the DFT code, with a search for lower electronic states (2 atoms): 29 s on 8 vCPUs (AMD EPYC).", "rev-vdW-DF2 single point, with a search for lower electronic states (74 atoms): 53 s on 16 vCPUs (Intel Xeon).", "RPBE single point, with a search for lower electronic states (74 atoms): 135 s on 16 vCPUs (Intel Xeon).", "HSE06-D3(BJ) single point, with a search for lower electronic states (74 atoms): 16 s on one H200.", "ωB97M-V single point, with a search for lower electronic states (74 atoms): 31 s on one H200.", "rev-vdW-DF2 single points on 3 structures in the DFT code, with a search for lower electronic states (76 atoms): 221 s on 16 vCPUs (Intel Xeon).", "RPBE single points on 3 structures in the DFT code, with a search for lower electronic states (76 atoms): 120 s on 16 vCPUs (Intel Xeon).", "HSE06-D3(BJ) single points on 3 structures in the DFT code, with a search for lower electronic states (76 atoms): 37 s on one H200.", "ωB97M-V single points on 3 structures in the DFT code, with a search for lower electronic states (76 atoms): 100 s on one H200.", "r²SCAN+rVV10 force constants by finite differences in the DFT code, 4 runs (74 to 76 atoms): 304 to 419 s each on 16 vCPUs (AMD EPYC).", "r²SCAN+rVV10 force constants by finite differences in the DFT code (2 atoms): 21 s on 8 vCPUs (AMD EPYC).", "single points of a molecule or a capped cluster in HSE06-D3(BJ), ωB97M-V, r²SCAN+rVV10, in a triple-zeta basis, in the DFT code, 5 runs (2 to 22 atoms): 4 to 42 s each on 8 vCPUs (AMD EPYC, Intel Xeon).", "CCSD(T) of a molecule or a capped cluster in a triple-zeta basis, with MP2 in a quadruple-zeta one, in the DFT code (20 atoms): 100 s on 16 vCPUs (AMD EPYC).", "CCSD(T) of a molecule or a capped cluster in a triple-zeta basis, with MP2 in a quadruple-zeta one, in the DFT code (2 atoms): 4 s on 8 vCPUs (AMD EPYC).", "CCSD(T) of a molecule or a capped cluster in a triple-zeta basis, with MP2 in a quadruple-zeta one, in the DFT code, 3 runs (22 atoms): 86 to 108 s each on 32 vCPUs (Intel Xeon)."]}